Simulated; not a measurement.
{"formula": "Y3Ni2Cu9", "space_group": "Immm", "property": "electric field gradients and quadrupole couplings", "method": {"name": "r²SCAN", "program": "our DFT code", "known_error": "In our tests on 74 crystals, 83 quadrupole couplings of various elements lay typically 10% from the measured ones, and within 25% four times in five, though small ones can be far off."}, "notes": ["The gradients are for atoms at rest. Vzz is the tensor's principal value of largest size. A coupling is the size of eQVzz/h, for the isotope's tabulated quadrupole moment Q (Stone, IAEA, INDC(NDS)-0833, 2021). A site's number counts its element's sites in the structure's order.", "The gradient at Ni is less sure than the known error says. In our repeats of gradients over 0.3 × 10²¹ V/m² that passed our other checks, our DFT code's and VASP's sizes differed by over a quarter at 17 of 48 sites of Ni and 12 of 44 of Ir, against 4% of all others."], "caution": "Some of these results are doubtful; see the notes after them.", "structure": {"cell": {"a": 4.076, "b": 8.743, "c": 11.908}, "sites": [["Y", "2a", 0, 0, 0], ["Y", "4i", 0, 0, 0.3091], ["Ni", "4h", 0, 0.1953, 0.5], ["Cu", "2d", 0.5, 0, 0.5], ["Cu", "8l", 0, 0.2776, 0.1179], ["Cu", "8l", 0, 0.3542, 0.3276]], "relaxed_in": "r²SCAN", "starting_structure": "a calculated one from the Alexandria database"}, "values": {"sites": {"Y1": {"Vzz_1e21_V_per_m2": -3.79, "asymmetry": 0.67}, "Y2": {"Vzz_1e21_V_per_m2": 0.82, "asymmetry": 0.02}, "Ni": {"Vzz_1e21_V_per_m2": 0.73, "asymmetry": 0.47, "isotope": "61Ni", "quadrupole_coupling_size_MHz": 2.87, "highest_NQR_line_MHz": 1.49}, "Cu1": {"Vzz_1e21_V_per_m2": 3.67, "asymmetry": 0.84, "Vzz_axis": "along c", "isotope": "63Cu", "quadrupole_coupling_size_MHz": 19.5, "highest_NQR_line_MHz": 10.9}, "Cu2": {"Vzz_1e21_V_per_m2": 5.13, "asymmetry": 0.2, "Vzz_axis": "at 61° to its shortest bond (to Cu)", "isotope": "63Cu", "quadrupole_coupling_size_MHz": 27.3, "highest_NQR_line_MHz": 13.7}, "Cu3": {"Vzz_1e21_V_per_m2": -2.25, "asymmetry": 0.01, "Vzz_axis": "at 57° to its shortest bond (to Cu)", "isotope": "63Cu", "quadrupole_coupling_size_MHz": 12.0, "highest_NQR_line_MHz": 5.98}}}, "ground_state": {"method": "r²SCAN", "program": "our DFT code", "energy_above_hull_meV_per_atom": 44, "magnetic_order": "none"}, "notes_on_the_results": {"notes": ["By Löwdin's projections, Cu1's d orbitals hold 9.75 electrons, and dxy + dx²−y² − (dxz + dyz)/2 − dz² is +0.01, with z along the axis of Vzz; Cu2's d orbitals hold 9.75 electrons, and dxy + dx²−y² − (dxz + dyz)/2 − dz² is +0.01, with z along the axis of Vzz; Cu3's d orbitals hold 9.75 electrons, and dxy + dx²−y² − (dxz + dyz)/2 − dz² is 0.00, with z along the axis of Vzz. These counts move charge from anions to cations, so they compare only between sites with like neighbours, and to about 0.03 electron. A positive imbalance makes Vzz more positive, but uneven p orbitals, which aren't counted, often outweigh it.", "At Y1, Y2 and Ni, a coarser mesh of k-points may change the gradient by up to a quarter, or by 0.04 × 10²¹ V/m² where it is small.", "Where the asymmetry is near 1, Vzz's sign and axis say little."]}, "run_times": {"this_property": ["Our DFT code, r²SCAN single point with electric field gradients, 2 runs (14 atoms): 25 s (432 k-points) and 40 s (864 k-points) on 16 vCPUs.", "Our DFT code, r²SCAN single point (14 atoms, 432 k-points): 34 s on 16 vCPUs (Intel Xeon).", "Together these used 26 vCPU-minutes."]}}